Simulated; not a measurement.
{"material": "amorphous Ge₂₁Sb₁₂Te₆₇", "family": "selector and phase-change alloys", "design": {"base": "Te", "second": "Ge", "second_percent": 21, "third": "Sb", "third_percent": 12, "fourth": null, "fourth_percent": 0}, "nominal_atomic_percent": {"Ge": 21.0, "Sb": 12.0, "Te": 67.0}, "method": "One cell of this glass, which learned potentials quenched from the melt and DFT then relaxed. One cell's values scatter about the glass's. The melts were cooled under a load, which was chosen to bring six trial glasses near their measured densities. So fast a quench leaves more disorder than a real glass has, and the composition may really crystallise or unmix. VASP then calculated the cells in r²SCAN+rVV10 at one k-point, without spin. A cell counts as relaxed if no force is over 0.15 eV/Å. A learned potential proposes how the ions follow a strain or a field, and directions in which it slides are pinned. That can leave one cell's modulus a fifth too high. The moduli are Voigt's averages, an upper bound. Neighbours are counted within 0.4 Å of the sum of their covalent radii but not across four-membered rings, and their means are over the atoms. The mean bond length averages each kind of bond's median. The formation energy is from the elements' crystals and molecules, whose runs had their own cutoff and k-meshes, with no correction. The electrons' responses are plain r²SCAN's. The spectrum is of independent electrons on a finer mesh, with the empty bands raised by HSE06's shift. Tauc's line is fitted where α is 100,000 to 400,000 per cm. The index is at 1550 nm, from that spectrum alone. The index leaves out the defects' absorption, below the Tauc gap or under 0.25 eV in r²SCAN. A nearly gapless cell's index can be a fifth from the others'.", "check_against_measurements": {"summary": "Against measurements on chalcogenide films and glasses, this method's mean error, and its root-mean-square error in a change, were: density 3% low and 4% (32 cases, and 1 with no value); Young's modulus 14% low and 20% (32 cases); index 7% high and 11% (18 cases); dielectric constant κ 4% high and 24% (8 cases, and 2 with no value); Tauc gap 22% low and 29% (27 cases). Over amorphous materials of all sorts, they were 1% high and 2% for 50 bond lengths, and 1% high and 13% for 53 coordination numbers. Between like materials the Tauc gap did no better than predicting no change. There were too few cases to judge dielectric constant κ. No formation energy or thermal conductivity was compared.", "properties": {"density": {"bar": "met", "least_change_taken_as_resolved": "10%"}, "Young's modulus": {"bar": "missed, with an error in a change of 20%, against a bar of 13% and 44% for predicting no change", "least_change_taken_as_resolved": "22%"}, "refractive index": {"bar": "missed, with an error in a change of 11%, against a bar of 3.5% and 22% for predicting no change", "least_change_taken_as_resolved": "13%"}, "mean bond length": {"bar": "missed, with an error in a change of 2.7% among films, against a bar of 2% and 22% for predicting no change", "least_change_taken_as_resolved": "4%"}, "mean coordination number": {"bar": "missed, with an error in a change of 13% (15% among films), against a bar of 10% and 69% for predicting no change", "least_change_taken_as_resolved": "17%"}}, "failed": {"Tauc gap, between like materials": "an error in a change of 29%, against a bar of 9% and 24% for predicting no change"}}, "atoms_in_the_cell": {"Ge": 21, "Sb": 12, "Te": 67}, "density_g_per_cm3": 5.561, "youngs_modulus_gpa": 20.483, "mean_coordination": 2.7, "mean_bond_length_angstrom": 2.765, "formation_energy_ev_per_atom": 0.053, "static_dielectric_constant": 35.721, "refractive_index": 4.685, "tauc_gap_ev": 0.601, "bulk_modulus_gpa": 16.292, "shear_modulus_gpa": 7.936, "electronic_dielectric_constant": 17.147, "hse06_gap_between_levels_at_gamma_ev": 0.811, "failures": [], "structure_from_the_learned_potential": {"cubic_cell_side_angstrom": 14.832, "positions_angstrom": {"Ge": [[11.56, 11.491, 11.401], [10.764, 5.015, 4.655], [10.615, 13.296, 2.122], [3.533, 5.016, 7.328], [6.962, 10.258, 3.387], [9.601, 10.202, 8.661], [2.808, 0.252, 7.574], [1.84, 0.842, 11.831], [9.491, 1.309, 9.539], [13.362, 0.752, 9.505], [6.669, 4.484, 4.978], [8.569, 6.101, 2.028], [1.904, 0.456, 1.892], [12.536, 6.128, 1.792], [1.018, 11.711, 3.066], [5.607, 5.044, 12.244], [8.204, 13.548, 1.466], [9.135, 1.771, 3.132], [2.324, 3.463, 0.225], [4.002, 12.563, 10.253], [14.058, 9.039, 1.878]], "Sb": [[3.886, 9.123, 0.932], [14.691, 13.467, 6.556], [6.73, 8.279, 13.5], [5.671, 1.582, 1.464], [3.62, 11.6, 2.534], [9.302, 10.185, 4.805], [3.357, 8.171, 4.971], [9.521, 5.063, 12.042], [1.153, 11.639, 10.869], [11.221, 12.972, 7.008], [14.653, 6.103, 5.854], [12.654, 4.207, 9.079]], "Te": [[0.522, 1.407, 7.176], [4.253, 5.999, 14.214], [8.898, 2.953, 5.512], [10.199, 11.973, 13.643], [7.463, 3.392, 12.978], [6.496, 4.316, 2.233], [1.156, 9.097, 6.633], [11.368, 1.08, 7.595], [13.617, 12.844, 9.162], [14.307, 10.47, 4.838], [8.278, 6.759, 4.849], [0.402, 13.691, 12.674], [0.919, 5.172, 8.281], [3.246, 2.239, 3.165], [2.748, 10.686, 13.149], [3.734, 0.494, 10.043], [4.671, 1.349, 6.112], [10.196, 9.092, 11.025], [11.066, 10.799, 2.681], [9.737, 4.008, 9.312], [11.625, 9.931, 7.037], [9.175, 7.321, 14.566], [4.034, 4.138, 10.385], [6.958, 11.318, 0.986], [7.247, 14.212, 11.547], [4.261, 7.668, 7.662], [6.314, 12.851, 8.942], [1.711, 7.777, 2.117], [7.872, 10.465, 12.011], [12.161, 6.505, 7.448], [8.59, 12.741, 5.745], [0.058, 4.963, 2.022], [13.08, 3.638, 5.412], [5.217, 12.617, 12.662], [3.699, 13.882, 0.606], [7.201, 9.513, 7.882], [7.914, 0.426, 14.375], [1.831, 4.68, 12.645], [11.196, 0.75, 11.606], [8.372, 7.013, 7.721], [4.342, 9.462, 11.231], [11.987, 13.805, 0.017], [9.781, 12.75, 9.488], [10.625, 4.299, 1.879], [0.264, 1.551, 0.175], [12.832, 5.837, 11.392], [3.766, 1.569, 13.565], [2.82, 5.42, 4.705], [13.789, 2.534, 2.769], [6.547, 1.3, 8.224], [13.115, 8.19, 9.714], [5.838, 7.969, 2.706], [11.552, 3.163, 12.959], [11.224, 0.216, 3.918], [0.124, 11.262, 0.669], [6.975, 14.777, 3.467], [6.353, 4.05, 8.741], [0.887, 7.719, 12.746], [0.173, 2.744, 11.366], [13.897, 9.938, 12.154], [6.972, 6.899, 11.018], [12.094, 7.527, 3.906], [2.226, 7.848, 10.297], [12.806, 7.769, 14.661], [5.13, 11.444, 4.88], [0.231, 14.137, 3.5], [2.476, 12.54, 7.09]]}}, "structure_relaxed_by_dft": {"cubic_cell_side_angstrom": 15.102, "positions_angstrom": {"Ge": [[11.765, 11.761, 11.614], [11.058, 4.941, 4.759], [10.691, 13.548, 2.214], [3.284, 4.762, 7.513], [6.853, 10.716, 3.47], [9.657, 10.38, 8.951], [3.051, 0.373, 7.747], [2.098, 0.821, 11.966], [9.599, 1.401, 9.862], [13.254, 1.056, 9.687], [6.92, 4.884, 5.137], [8.738, 6.247, 1.998], [1.829, 0.427, 1.852], [12.827, 6.119, 1.81], [0.798, 11.865, 3.251], [5.782, 5.098, 12.495], [8.305, 13.801, 1.449], [9.263, 1.969, 3.066], [2.302, 3.399, 0.144], [4.375, 12.932, 10.432], [14.573, 8.795, 1.626]], "Sb": [[3.883, 9.354, 1.057], [14.884, 14.229, 6.726], [6.844, 8.425, 13.729], [5.516, 1.861, 1.725], [3.359, 11.869, 2.472], [9.155, 10.655, 5.034], [3.254, 8.111, 5.63], [9.845, 5.189, 12.363], [1.803, 11.937, 10.731], [11.34, 13.22, 7.302], [14.692, 5.867, 5.643], [12.828, 4.313, 9.19]], "Te": [[0.895, 1.734, 7.341], [4.326, 6.062, 14.381], [9.095, 3.159, 5.491], [10.561, 12.049, 13.994], [7.717, 3.587, 13.364], [6.544, 4.525, 2.403], [0.688, 8.423, 6.982], [11.245, 1.109, 7.742], [13.831, 13.519, 9.334], [14.79, 10.859, 5.372], [8.559, 7.118, 4.838], [0.775, 13.784, 12.633], [0.84, 5.765, 8.324], [3.188, 2.026, 3.445], [2.988, 10.938, 13.124], [4.095, 0.485, 10.232], [5.037, 1.232, 6.266], [10.38, 9.357, 11.342], [11.167, 11.135, 3.048], [9.988, 4.097, 9.607], [11.586, 10.179, 7.228], [9.375, 7.527, 14.84], [4.23, 4.071, 10.635], [6.985, 11.594, 0.981], [7.675, 14.61, 12.253], [4.553, 7.146, 7.951], [5.987, 12.611, 8.451], [1.833, 7.763, 2.236], [8.023, 10.65, 12.32], [12.254, 6.341, 7.242], [8.659, 13.264, 5.94], [0.022, 4.833, 2.093], [13.187, 3.212, 5.31], [5.462, 12.884, 12.879], [3.669, 14.194, 0.543], [7.252, 9.686, 8.159], [8.064, 0.584, 14.741], [1.95, 4.675, 12.901], [11.475, 0.818, 11.873], [8.675, 7.257, 7.704], [4.663, 9.413, 11.527], [12.152, 14.028, 0.125], [9.84, 12.951, 9.736], [10.79, 4.412, 1.855], [0.282, 1.499, 0.003], [13.142, 5.997, 11.437], [3.888, 1.546, 13.83], [2.915, 5.436, 4.859], [13.877, 2.411, 2.619], [6.908, 1.244, 8.378], [13.207, 8.404, 9.822], [5.819, 8.337, 2.873], [11.97, 3.244, 13.131], [11.299, 0.338, 3.885], [14.561, 11.29, 1.066], [7.091, 0.087, 3.421], [6.551, 3.93, 9.004], [0.917, 7.925, 12.804], [0.406, 2.696, 11.433], [14.261, 9.964, 11.944], [7.203, 6.946, 11.291], [12.979, 8.022, 3.667], [2.521, 7.836, 10.537], [13.111, 7.691, 14.848], [4.896, 11.93, 4.777], [0.112, 14.383, 3.456], [2.301, 13.04, 7.165]]}}, "run_times": ["melt and quench on a learned NEP in LAMMPS, and an anneal on PET-MAD-S 1.6, 6 runs (100 atoms): 925 to 1,227 s each on 4 vCPUs (AMD EPYC).", "r²SCAN+rVV10 relaxation in VASP, 6 runs (100 atoms): 559 to 1,757 s each on 16 vCPUs (AMD EPYC, Intel Xeon).", "r²SCAN response to a field in VASP, 3 runs (100 atoms): 3,051 to 9,759 s each on 16 vCPUs (AMD EPYC).", "r²SCAN+rVV10 force constants in VASP, 3 runs (100 atoms): 702 to 810 s each on 16 vCPUs (AMD EPYC).", "r²SCAN+rVV10 elastic constants in VASP, 6 runs (100 atoms): 951 to 1,652 s each on 16 vCPUs (AMD EPYC, Intel Xeon).", "HSE06 levels in VASP, 4 runs (100 atoms): 208 to 315 s each on 16 vCPUs (AMD EPYC, Intel Xeon).", "r²SCAN optical spectrum in VASP, 4 runs (100 atoms): 721 to 1,848 s each on 16 vCPUs (AMD EPYC).", "r²SCAN response to a field in VASP, with no result: 64 s on 16 vCPUs (Intel Xeon)."]}